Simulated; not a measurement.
{"formula": "Ag2Zr(SeO3)2F2", "space_group": "Cmce", "property": "point defect", "of": {"defect": "interstitial H"}, "method": {"name": "r²SCAN supercell at one k-point, searched from several starting structures in PBEsol, relaxed in VASP, given its energies by single points in our DFT code, corrected for its size, and set against HSE06's band edges", "program": "VASP 6.6.1 for the supercells' structures, with our DFT code for their energies, our DFT code for the band edges and the permittivity, and pydefect 0.10.1 for the correction", "known_error": "Hydrogen's levels were 0.07 eV from measured ones on average in eight semiconductors, though in wide gaps it came out deep where a shallow state is also seen; formation energies were 0.5 eV off for Schottky and Frenkel pairs, nearly all in halides, and a like calculation of neutral oxygen vacancies was 0.8 eV off. All those tests but the oxygen vacancies' had VASP's energies for the supercells, and not our DFT code's. The cells weren't relaxed again in our DFT code, which would usually change the energies only slightly."}, "notes": ["Charges from +1 to −1 were calculated, in a supercell of 104 atoms whose images lie 9.7 Å apart. There, at one mean-value k-point, away from Γ, VASP relaxed 14 defect structures with PBEsol, and then, with r²SCAN, the best at each charge that the defect held. A relaxation stops, often at its first step in the second functional, once it is predicted to gain under 4 meV more in the first or 8 meV in the second, and that gain is counted. One that runs out of steps may have up to 50 meV left. The size correction (after Kumagai and Oba) uses a static permittivity of 8.8 to 10.7 by axis.", "Only its likeliest places were calculated, so a lower one may have been missed. Only the nearest neighbours are listed, so longer bonds may be left out. HSE06 often makes so wide a gap too narrow, by a few tenths of an eV or, in the widest, by over 2 eV, so levels may lie further from one edge or both than is given, and one just inside the true gap may be missed. The edges' error also passes into the formation energies of charged states, and of those with a shallow or localised carrier.", "The remaining notes are on the crystal's structure and ground state.", "r²SCAN puts Cu's and Ag's filled d levels too high, so such a compound's gap is typically 0.8 to 1.5 eV too narrow, and can close."], "caution": "Some of these results are doubtful; see the notes after them.", "values": {"host_band_gap_eV": 3.75, "stable_charges": [1, -1], "transition_levels": [{"charges": "+1/-1", "above_valence_band_eV": 2.78, "below_conduction_band_eV": 0.98}], "formation_energy_with_fermi_level_at_valence_band_top_eV": {"+1": -0.6, "-1": 4.95}, "formation_energy_with_fermi_level_in_mid_gap_eV": 1.27, "growth_for_these_energies": {"chemical_potentials_from_elements_at_0_K_eV": {"H": -1.07}, "in_equilibrium_with": ["solid ZrF₄ from the Materials Project", "solid Zr(SeO₃)₂ (structure by analogy)", "solid Ag₂Se from the Materials Project", "solid ZrF₄·3H₂O from the Materials Project"]}}, "structure": {"cell": {"a": 7.404, "b": 31.432, "c": 6.29}, "sites": [["Ag", "8d", 0.2204, 0, 0], ["Ag", "8e", 0.25, 0.2328, 0.25], ["Zr", "8e", 0.25, 0.1193, 0.25], ["Se", "8f", 0, 0.0756, 0.6623], ["Se", "8f", 0, 0.182, 0.8721], ["O", "8f", 0, 0.0243, 0.7364], ["O", "8f", 0, 0.2353, 0.9161], ["O", "16g", 0.183, 0.0741, 0.491], ["O", "16g", 0.1823, 0.1685, 0.0259], ["F", "8f", 0, 0.0933, 0.1215], ["F", "8f", 0, 0.1453, 0.3869]], "relaxed_in": "r²SCAN", "starting_structure": "a measured one from the Crystallography Open Database"}, "ground_state": {"method": "r²SCAN", "program": "our DFT code", "energy_above_hull_meV_per_atom": 0, "magnetic_order": "none"}, "notes_on_the_results": {"notes": ["Aligned by the mean electrostatic potential, HSE06's valence-band top lies 0.83 eV below r²SCAN's, and its conduction-band bottom 0.44 eV above r²SCAN's, whose gap is 2.48 eV with the supercell's settings. Unless it is said below, a deep level stays put while those edges move, so its depth changes by that edge's shift.", "The formation energies and levels are from single points in our DFT code with r²SCAN, at the same k-point, on the structures that VASP relaxed: the perfect cell's and the defect's at charges of +1, 0 and −1, and also as the trapped electron distorts it. The elements' energies are our DFT code's too, as the chemical potentials are. The structures, the spins, the orbitals that decide which states count and the relaxation that follows a capture are VASP's. So are r²SCAN's own gap and band edges above.", "The level (+1/−1) takes more than one electron at once (negative U), and there the charge 0 lies 0.16 eV higher with its electron self-trapped (and its self-interaction taken out).", "At a charge of +1, it has 1 O at 1.00 Å. At a charge of −1, it has 2 Ag at 1.87 Å and 1 Zr at 2.16 Å.", "By these energies the crystal can't form from F₂ and O₂ at 1000 K and 1 bar (−1.09 eV for F and −1.10 eV for O), so the growth that needs the least of those gases is taken, whether or not it is the best. From H₂ gas at 1000 K and 1 bar, whatever else that would form, H⁺ costs −0.96 eV with the Fermi level at the valence-band top.", "The following capture's numbers are only for information, and aren't settled, since one of its two states is never stable. At a charge of 0 the defect can capture a hole from the valence-band top, which frees 2.94 eV. The atoms then move, by 7.5 amu^½ Å in mass-weighted distance, and give 1.81 eV to phonons, so the emission peaks at 1.13 eV. Of that relaxation, 0.27 eV is the correction for the cell's size, mostly for the ions' polarisation beyond it. The motion and its forces are only those within the cell. By the forces that set off that motion, the phonons' mean energy is 55 meV, and so the Huang–Rhys factor is 33. That makes the band 0.74 eV wide at half its height in the cold, and 0.84 eV at 300 K. The two states' parabolas cross 0.18 eV up, which is the classical barrier to capture without light. Any error in HSE06's gap passes into these energies. This capture is at the level (+1/0), 2.94 eV above the valence-band top and 0.81 eV below the conduction-band bottom. That isn't among the levels above, since the state at a charge of 0 misses being stable by 0.16 eV where it comes nearest. In that state the electron traps itself. 46% of its orbital is on one Se, with 28% in all on two O nearby. The Se's 3 bonds to O, of 1.70 to 1.79 Å, lengthen by between 0.01 and 0.37 Å. The Se moves 0.35 Å relative to those neighbours. Farther out, one Ag at 3.50 Å moves most, by 0.57 Å.", "At a charge of −1 at least one starting structure didn't settle, or rearranged the whole cell, and is left out.", "With the Fermi level at the valence-band top, the formation energy is 2.34 eV at a charge of 0. By these runs that charge is never stable.", "Steam and hydrogen's other gaseous compounds are counted only as solids at 0 K, so in a crystal that hydrogen reduces easily the true formation energy is higher. With the Fermi level less than 0.60 eV above the valence-band top its energy is below zero, so it would form until it had pushed the Fermi level back."]}, "run_times": {"this_property": ["Our DFT code, r²SCAN single point (52 atoms, 12 k-points): 22 s on 4 vCPUs (AMD EPYC).", "Our DFT code, HSE06 single point (52 atoms, 12 k-points): 2.9 min on 32 vCPUs (AMD EPYC).", "Our DFT code, r²SCAN single point with band energies (52 atoms, 32 k-points, bands at 4 k-points): 14 s on 16 vCPUs (AMD EPYC).", "Our DFT code, r²SCAN DFPT Γ-point phonons, permittivity and Born charges with their ground state (52 atoms, 32 k-points, further k-points of its own for the field's response): 7.3 min on 16 vCPUs (AMD EPYC).", "pydefect, finite-size charge corrections, 22 runs: 2 to 8 s each on 4 vCPUs (AMD EPYC), summing to 63 s.", "Our DFT code, r²SCAN single point, 5 runs (1 k-point): from 48 s to 1.8 min (both of those: 105 atoms, charged cell) on 4 vCPUs (Intel Xeon), summing to 7.0 min.", "Our DFT code, r²SCAN single point with band energies (52 atoms, 32 k-points, bands at 12 k-points): 2.4 min on 4 vCPUs (Intel Xeon).", "Its runs, timed or not, include those on the perfect crystal, and any on an element, but not those behind its hull of competing phases."]}}